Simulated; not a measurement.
{"formula": "Sc3Mg4In", "space_group": "Immm", "property": "altermagnetism and spin splitting", "method": {"name": "r²SCAN", "program": "dft", "known_error": "Its classing of a given order agreed with a second analysis for all 137 antiferromagnets in our tests, so it is as sure as the calculated order and structure."}, "notes": ["The remaining notes are on the crystal's structure and ground state.", "r²SCAN can give a metal moments that are too large, or that the real one lacks, and can choose the wrong order."], "structure": {"cell": {"a": 4.415, "b": 4.688, "c": 17.616}, "sites": [["Sc", "2a", 0, 0, 0], ["Sc", "4j", 0.5, 0, 0.378], ["Mg", "4i", 0, 0, 0.2461], ["Mg", "4j", 0.5, 0, 0.1299], ["In", "2c", 0.5, 0.5, 0]], "relaxed_in": "r²SCAN", "starting_structure": "a calculated one from the Alexandria database"}, "values": {"is_altermagnet": false, "largest_spin_moment_within_a_sphere_μB": 0.51}, "ground_state": {"method": "r²SCAN", "program": "dft", "energy_above_hull_meV_per_atom": 38, "magnetic_order": "antiferromagnetic"}, "notes_on_the_results": {"notes": ["In the calculated order, spins are opposed in all of the Sc1–Sc1 pairs at 4.42 Å and in none at 4.69 Å. An element's sites are numbered as they come in the structure. The real crystal's pattern can be another.", "It isn't an altermagnet, since a translation takes one spin's atoms to the other's, which makes the two spins' bands the same at every k-point. None of the orders that were searched is one."]}}